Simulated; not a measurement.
{"formula": "Y2ZrNi2", "space_group": "Immm", "property": "plasma frequency and Fermi velocity", "method": {"name": "r²SCAN", "program": "The DFT code and BoltzTraP2 26.3.1", "known_error": "In our tests on 28 metals, its plasma frequencies missed the measured ones by 13% in the median and were mostly too high, most of all in the magnets Fe and FeSn, at 1.7 and 2.6 times the measured."}, "notes": ["BoltzTraP2 interpolated the bands from 1144 irreducible k-points. The sums over the Fermi surface are at 300 K, without spin–orbit coupling. The plasma frequency is Drude's, unscreened. All electrons are taken to have one mean free path λ, which isn't calculated. Correlations that make electrons heavier are left out.", "These are the figures of the magnetic order that is given, and can change much with that order."], "values": {"plasma_frequency_eV": 3.08, "rms_fermi_velocity_1e5_m_per_s": 2.85, "resistivity_times_mean_free_path_1e-16_ohm_m2": 16.5, "lowest_plasma_frequency_eV": 2.22, "highest_plasma_frequency_eV": 3.58, "resistivity_times_mean_free_path_along_best_axis_1e-16_ohm_m2": 13.6, "resistivity_times_mean_free_path_along_worst_axis_1e-16_ohm_m2": 25.6}, "structure": {"cell": {"a": 3.643, "b": 6.058, "c": 9.533}, "sites": [["Y", "4i", 0, 0, 0.3021], ["Zr", "2b", 0, 0.5, 0.5], ["Ni", "4g", 0, 0.2947, 0]], "relaxed_in": "r²SCAN", "starting_structure": "a calculated one from the Alexandria database"}, "ground_state": {"method": "r²SCAN", "program": "dft", "energy_above_hull_meV_per_atom": null, "magnetic_order": "antiferromagnetic"}, "notes_on_the_results": {"notes": ["The plasma frequency is 3.58 eV along b, 3.27 along a and 2.22 along c, with a root mean square of 3.08. On their own k-mesh, these sums have 0.94 states per eV and atom at the Fermi level.", "The resistivity times λ is 13.6 × 10⁻¹⁶ Ω m² along b, 14.4 along a and 25.6 along c, with a harmonic mean of 16.5.", "The remaining notes are on the crystal's structure and ground state.", "The spin density's absolute value adds up to 1.13 μB per formula unit, and the moments within atomic spheres, without their signs, to 0.24. Before it's relaxed, this state lies 7.4 meV per atom below the one without spin. DFT often gives a metal weak moments that the real one lacks, so this one's may not be real.", "The energy above the hull has no value, since the competing phases weren't searched for spins that no one atom holds, which could lower them too. The crystal's state without spin lies at least 63 meV per atom above the hull, by our list of measured and predicted phases in the same method, and perhaps much more."]}, "run_times": {"this_property": ["r²SCAN single point with band energies, 6 runs (10 atoms, 432 k-points, spin-polarised): from 90 s (bands at 78 k-points) to 8.0 min (bands at 432 k-points) on 4 vCPUs (Intel Xeon), summing to 27 min.", "r²SCAN single point with band energies, 2 runs (10 atoms, 432 k-points, bands at 572 k-points, spin-polarised): 4.8 to 21 min each on 16 vCPUs (Intel Xeon).", "BoltzTraP2, band interpolation and Boltzmann transport, 4 runs (10 atoms, 18 bands): from 3 s (78 irreducible k-points) to 13 s (1,144 irreducible k-points) on 4 vCPUs (Intel Xeon), summing to 30 s.", "Together these used 8.6 vCPU-hours."]}}